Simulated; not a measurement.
{"material": "amorphous SiO₂/largely crystalline HfO₂ with an oxide layer of 75% Ce and 25% Sc", "family": "dipole layers between amorphous silica and largely crystalline hafnia", "design": {"dopant": "Ce", "codopant": "Sc", "share": 25}, "added_cations_1e14_per_cm2": {"Ce": 5.44, "Sc": 1.81}, "method": "Learned potentials made this structure. NEP89 quenched the two films, and PET-MAD relaxed them, and then, with every mass set to 25 u, melted the middle of the stack at 5000 K, held it at 3200 K for 4.5 ps, cooled it to 1400 K in 9 ps and then to 100 K, and relaxed it. r²SCAN at 500 eV (PAW, Γ point, dipole correction) then relaxed it for up to 12 steps, towards 0.12 eV/Å. Atoms tagged 0 stayed where the potentials put them, and those tagged 2 moved as one body. The undoped stacks' and crystalline oxides' values were calculated beforehand in the DFT code, with the same PAW files. A threshold shift is the vacuum step of a blank, which is the same stack with a layer of HfO₂, less this stack's.", "check_against_measurements": "This method missed its check: for six elements, differences between mean shifts were 0.32 V off, where 0.25 was allowed and predicting no change gives 0.44. That supports a large change's direction, and not its size. The other quantities are unchecked. No measured shift was compared for Ce. Measured with Sc alone, in other stacks: −0.05 V for a whole film of its oxide, with fixed charge taken out (Adachi et al., ECS Transactions 11(4), 157, 2007).", "limits": "There is no silicon channel, gate metal or fixed charge, and the layer was put at the interface by hand. The potentials have no explicit long-range electrostatics. PET-MAD's energies favour large dipoles more than r²SCAN's do, so it probably exaggerates differences between layers. The slab's free faces can set its gap. The melt's height is fixed by an assumed volume for each oxide, which the added thickness mostly repeats.", "note": "This is one small glass. Its step scatters from glass to glass by 0.6 to 1.2 V, depending on the layer, so only the mean of many is a prediction. A state's shares are as the DFT code divides it among the atoms, and another division would give other shares.", "zero_of_the_shifts": "The blank only adds HfO₂ to HfO₂, which should shift nothing, yet its vacuum step lies 0.26 ± 0.05 V from that of the stack with no layer, for an unknown cause. So the zero of these shifts is unsure by about that much, and those from the blank were mostly more negative than the measured ones.", "threshold_shift_of_all_cells_V": {"mean": -0.376, "standard_error": 0.057, "cells": 125, "mean_from_the_stack_with_no_layer": -0.111}, "r2SCAN": {"vacuum_step_hafnia_less_silica_eV": -1.891, "slab_gap_eV": 0.911, "highest_filled_state_shares": {"Si": 0.04, "O": 0.95, "Hf": 0.0, "Ce": 0.0, "Sc": 0.01}, "lowest_empty_state_shares": {"Si": 0.0, "O": 0.04, "Hf": 0.0, "Ce": 0.96, "Sc": 0.0}, "threshold_shift_V": 0.382, "largest_force_left_eV_per_angstrom": 0.08, "dopants": {"Ce": {"effective_coordination_number": 5.84, "oxygen_bond_angstrom": 2.275, "share_of_its_oxygens_on_Si": 0.19, "share_of_its_oxygens_on_Hf": 0.94}, "Sc": {"effective_coordination_number": 4.24, "oxygen_bond_angstrom": 2.014, "share_of_its_oxygens_on_Si": 0.88, "share_of_its_oxygens_on_Hf": 0.25}}, "Si_O_Si_bridges": 40, "oxygens_on_one_Si": 16, "O_O_bonds": 0}, "structure_from_the_learned_potentials": {"cell_angstrom": [10.5, 10.5, 30.0], "elements": "Si O O O O O O Si O Si O O Si O Si Si O O O O O O O Si O Si Si Si O Si O O Si O Si O O O Si Si O O O O O O Si Si O O O O O O Si Si O O O O O Si Si O O O O Si O Si O Si O Hf Hf O Hf Hf Hf O O Hf Hf O O Hf Hf O Hf O O O O O O O Hf O Hf Hf O O O Hf O O O O O O Hf O O Hf O O O Hf O O O Hf O O O Hf O Hf O O O O O O O Hf Hf O Hf Hf O O O O O O Ce O O O Ce Ce O O O Ce O O Sc O Sc Ce Ce O O O O", "tags": "00010101010100010110011010101001110000010110100111100011001011001011111012222121222122121121212221111221221122111111122222211221112121211221211111111111111111111111111", "positions_angstrom": [[4.192, 7.309, 6.581], [10.113, 2.678, 7.257], [5.676, 0.878, 5.459], [1.167, 4.383, 13.64], [7.445, 2.252, 6.965], [4.311, 9.759, 20.705], [2.158, 2.069, 6.736], [1.961, 8.131, 12.619], [2.629, 6.923, 6.354], [2.176, 5.213, 12.647], [1.363, 6.406, 8.682], [2.156, 7.831, 10.975], [7.486, 5.762, 8.916], [6.693, 7.176, 8.803], [5.198, 10.013, 6.278], [8.024, 0.382, 9.955], [8.448, 8.192, 6.715], [7.416, 5.182, 10.426], [5.472, 10.466, 15.16], [10.499, 6.681, 6.314], [5.989, 3.708, 5.592], [2.978, 2.741, 11.143], [10.083, 0.618, 13.451], [3.377, 1.341, 7.532], [0.764, 1.459, 10.895], [1.363, 6.176, 7.054], [10.068, 1.414, 12.03], [5.959, 2.256, 6.342], [6.163, 9.934, 12.546], [1.162, 3.162, 7.418], [6.44, 9.789, 7.3], [5.358, 5.35, 15.48], [1.248, 6.65, 10.27], [8.84, 0.454, 11.362], [8.837, 1.728, 7.562], [5.156, 6.067, 6.222], [8.263, 9.516, 9.118], [6.666, 4.734, 7.962], [5.213, 7.354, 9.42], [9.682, 7.35, 12.086], [4.788, 8.552, 5.675], [4.077, 0.248, 11.404], [4.965, 6.044, 10.386], [4.737, 2.256, 7.442], [6.45, 0.527, 10.181], [1.644, 3.34, 8.973], [6.424, 5.077, 6.368], [5.454, 10.072, 11.052], [5.446, 3.555, 11.32], [4.357, 2.076, 13.403], [10.198, 6.995, 10.581], [8.926, 6.031, 8.232], [8.643, 1.626, 9.17], [3.774, 10.405, 6.948], [4.139, 3.093, 12.206], [6.47, 5.802, 14.355], [4.245, 7.67, 8.179], [7.83, 5.786, 5.867], [5.261, 8.64, 10.356], [1.404, 4.589, 6.731], [7.889, 5.054, 14.836], [6.5, 1.107, 15.772], [8.938, 6.659, 6.722], [8.978, 0.225, 6.95], [9.522, 2.906, 12.332], [2.813, 1.052, 9.029], [1.641, 5.304, 11.123], [2.034, 2.107, 10.039], [3.601, 4.506, 12.866], [5.994, 5.073, 11.251], [6.564, 7.403, 14.475], [8.029, 9.513, 7.508], [7.719, 6.847, 20.36], [9.545, 1.513, 24.114], [4.297, 9.347, 23.013], [0.798, 7.908, 24.537], [6.046, 1.512, 24.114], [1.351, 7.159, 18.133], [9.545, 6.763, 24.113], [5.481, 1.918, 19.384], [2.547, 8.23, 22.72], [7.795, 9.35, 23.016], [2.546, 6.759, 24.11], [8.472, 9.236, 14.923], [0.793, 5.467, 24.479], [0.796, 4.096, 23.011], [6.635, 8.78, 15.867], [7.791, 5.469, 24.486], [0.242, 2.661, 17.907], [5.805, 2.273, 16.669], [7.797, 2.662, 24.54], [0.714, 9.698, 20.91], [6.046, 2.982, 22.725], [7.814, 9.512, 20.911], [7.797, 7.911, 24.541], [4.295, 7.908, 24.539], [7.794, 4.099, 23.014], [7.31, 0.075, 16.79], [4.012, 2.239, 17.717], [2.58, 4.458, 19.855], [3.772, 0.276, 18.151], [2.546, 2.98, 22.719], [4.294, 2.658, 24.539], [6.149, 0.312, 20.418], [7.791, 0.22, 24.489], [9.534, 0.26, 22.529], [7.675, 1.547, 14.749], [1.297, 4.441, 18.01], [0.798, 2.658, 24.538], [2.541, 0.255, 22.528], [4.332, 8.818, 18.607], [9.787, 7.003, 18.656], [2.71, 2.79, 16.271], [4.939, 5.94, 17.349], [0.802, 4.066, 20.886], [0.661, 1.087, 16.757], [9.563, 5.965, 12.917], [0.796, 9.346, 23.012], [9.545, 8.234, 22.725], [6.041, 0.259, 22.529], [0.793, 0.217, 24.481], [4.296, 4.097, 23.012], [2.542, 5.505, 22.527], [3.975, 4.316, 18.132], [4.366, 4.46, 20.854], [6.046, 6.76, 24.113], [6.04, 5.508, 22.527], [6.096, 5.598, 20.394], [7.672, 4.26, 20.804], [9.26, 4.25, 18.511], [4.296, 0.217, 24.484], [7.863, 1.486, 20.244], [6.047, 8.233, 22.725], [9.374, 9.694, 18.724], [9.534, 5.509, 22.528], [9.611, 4.241, 13.763], [9.493, 0.255, 20.387], [9.546, 2.984, 22.725], [2.546, 1.51, 24.111], [8.019, 8.322, 19.026], [4.296, 5.466, 24.483], [4.897, 6.917, 19.304], [0.254, 1.573, 19.602], [10.241, 3.929, 15.763], [2.282, 8.797, 18.713], [0.336, 8.292, 12.789], [9.707, 5.461, 20.301], [8.325, 8.168, 12.036], [2.931, 6.449, 17.085], [6.53, 5.023, 18.397], [7.342, 2.917, 18.661], [9.462, 0.505, 15.767], [6.263, 9.442, 18.933], [2.794, 9.259, 13.335], [7.593, 7.518, 17.204], [2.291, 0.349, 20.046], [8.872, 2.064, 17.414], [2.326, 6.677, 13.328], [8.132, 9.789, 13.02], [6.252, 5.487, 12.789], [4.256, 0.106, 13.377], [2.029, 4.686, 15.886], [9.058, 5.756, 16.749], [1.646, 6.261, 19.831], [2.632, 2.424, 19.294], [4.975, 8.056, 16.874], [0.412, 6.534, 16.311]]}, "structure_after_r2SCAN": {"cell_angstrom": [10.5, 10.5, 30.0], "elements": "Si O O O O O O Si O Si O O Si O Si Si O O O O O O O Si O Si Si Si O Si O O Si O Si O O O Si Si O O O O O O Si Si O O O O O O Si Si O O O O O Si Si O O O O Si O Si O Si O Hf Hf O Hf Hf Hf O O Hf Hf O O Hf Hf O Hf O O O O O O O Hf O Hf Hf O O O Hf O O O O O O Hf O O Hf O O O Hf O O O Hf O O O Hf O Hf O O O O O O O Hf Hf O Hf Hf O O O O O O Ce O O O Ce Ce O O O Ce O O Sc O Sc Ce Ce O O O O", "tags": "00010101010100010110011010101001110000010110100111100011001011001011111012222121222122121121212221111221221122111111122222211221112121211221211111111111111111111111111", "positions_angstrom": [[4.192, 7.309, 6.581], [10.113, 2.678, 7.257], [5.676, 0.878, 5.459], [1.083, 4.39, 13.583], [7.445, 2.252, 6.965], [4.271, 10.055, 20.567], [2.158, 2.069, 6.736], [1.873, 8.165, 12.62], [2.629, 6.923, 6.354], [2.102, 5.228, 12.609], [1.363, 6.406, 8.682], [2.103, 7.856, 10.992], [7.486, 5.762, 8.916], [6.693, 7.176, 8.803], [5.198, 10.013, 6.278], [8.019, 0.382, 9.944], [8.448, 8.192, 6.715], [7.402, 5.186, 10.43], [5.457, 10.708, 15.08], [10.499, 6.681, 6.314], [5.989, 3.708, 5.592], [2.963, 2.77, 11.136], [10.12, 0.74, 13.443], [3.377, 1.341, 7.532], [0.76, 1.481, 10.882], [1.363, 6.176, 7.054], [10.055, 1.471, 11.99], [5.959, 2.256, 6.342], [6.12, 9.946, 12.564], [1.162, 3.162, 7.418], [6.44, 9.789, 7.3], [5.275, 5.561, 15.412], [1.222, 6.678, 10.248], [8.852, 0.459, 11.353], [8.837, 1.728, 7.562], [5.156, 6.067, 6.222], [8.263, 9.516, 9.118], [6.666, 4.734, 7.962], [5.213, 7.354, 9.42], [9.62, 7.363, 12.015], [4.788, 8.552, 5.675], [4.056, 0.249, 11.385], [4.93, 6.042, 10.364], [4.737, 2.256, 7.442], [6.451, 0.522, 10.207], [1.644, 3.34, 8.973], [6.424, 5.077, 6.368], [5.438, 10.066, 11.054], [5.431, 3.587, 11.351], [4.304, 2.135, 13.399], [10.165, 7.01, 10.533], [8.926, 6.031, 8.232], [8.643, 1.626, 9.17], [3.774, 10.405, 6.948], [4.102, 3.152, 12.203], [6.416, 5.951, 14.293], [4.245, 7.67, 8.179], [7.83, 5.786, 5.867], [5.254, 8.633, 10.371], [1.404, 4.589, 6.731], [7.816, 5.184, 14.794], [6.503, 1.342, 15.676], [8.938, 6.659, 6.722], [8.978, 0.225, 6.95], [9.468, 2.955, 12.264], [2.813, 1.052, 9.029], [1.607, 5.326, 11.088], [2.036, 2.115, 10.025], [3.542, 4.564, 12.854], [5.97, 5.102, 11.228], [6.555, 7.55, 14.409], [8.029, 9.513, 7.508], [7.702, 7.124, 20.229], [9.511, 1.794, 23.967], [4.263, 9.627, 22.866], [0.764, 8.188, 24.391], [6.012, 1.792, 23.968], [1.286, 7.495, 18.007], [9.511, 7.043, 23.966], [5.44, 2.209, 19.287], [2.513, 8.511, 22.574], [7.761, 9.63, 22.869], [2.512, 7.04, 23.963], [8.439, 9.365, 14.852], [0.759, 5.748, 24.333], [0.762, 4.377, 22.865], [6.567, 9.001, 15.734], [7.757, 5.75, 24.34], [0.162, 2.947, 17.737], [5.806, 2.497, 16.597], [7.763, 2.942, 24.393], [0.686, 9.986, 20.765], [6.012, 3.263, 22.578], [7.791, 9.784, 20.757], [7.763, 8.192, 24.394], [4.261, 8.189, 24.392], [7.76, 4.38, 22.868], [7.3, 0.269, 16.666], [3.985, 2.538, 17.596], [2.54, 4.756, 19.712], [3.724, 0.581, 18.042], [2.512, 3.26, 22.572], [4.26, 2.939, 24.392], [6.119, 0.6, 20.286], [7.757, 0.501, 24.342], [9.5, 0.541, 22.382], [7.691, 1.83, 14.688], [1.263, 4.694, 17.875], [0.764, 2.939, 24.391], [2.507, 0.536, 22.381], [4.282, 9.111, 18.482], [9.724, 7.288, 18.5], [2.739, 3.106, 16.116], [4.905, 6.242, 17.256], [0.757, 4.356, 20.729], [0.654, 1.42, 16.595], [9.5, 5.995, 12.876], [0.762, 9.627, 22.865], [9.511, 8.515, 22.578], [6.007, 0.54, 22.382], [0.759, 0.498, 24.335], [4.262, 4.378, 22.865], [2.508, 5.786, 22.38], [3.93, 4.61, 18.0], [4.333, 4.752, 20.709], [6.012, 7.04, 23.967], [6.006, 5.789, 22.38], [6.048, 5.894, 20.274], [7.637, 4.541, 20.663], [9.183, 4.569, 18.34], [4.262, 0.498, 24.337], [7.84, 1.758, 20.1], [6.013, 8.514, 22.578], [9.351, 9.955, 18.57], [9.5, 5.79, 22.381], [9.53, 4.276, 13.712], [9.475, 0.532, 20.231], [9.512, 3.265, 22.578], [2.512, 1.791, 23.965], [7.963, 8.609, 18.904], [4.262, 5.747, 24.336], [4.87, 7.232, 19.206], [0.244, 1.836, 19.443], [10.182, 4.214, 15.727], [2.239, 9.109, 18.604], [0.238, 8.328, 12.752], [9.648, 5.738, 20.152], [8.246, 8.148, 11.94], [2.883, 6.745, 17.022], [6.455, 5.292, 18.304], [7.294, 3.203, 18.549], [9.438, 0.678, 15.674], [6.212, 9.742, 18.794], [2.699, 9.29, 13.356], [7.469, 7.739, 17.12], [2.281, 0.663, 19.935], [8.81, 2.298, 17.312], [2.204, 6.688, 13.337], [8.108, 9.763, 12.927], [6.189, 5.593, 12.751], [4.174, 0.17, 13.341], [2.009, 4.987, 15.774], [9.015, 6.066, 16.584], [1.584, 6.554, 19.672], [2.623, 2.724, 19.19], [4.897, 8.336, 16.746], [0.382, 6.85, 16.177]]}, "run_times": ["melt and quench of 2 cells with the learned potential PET-MAD, 64 runs (167 atoms): 2,553 to 7,236 s each on 4 vCPUs (AMD EPYC, Intel Xeon).", "r²SCAN relaxation, 128 runs (167 atoms): 514 to 8,829 s each on 16 vCPUs (AMD EPYC, Intel Xeon).", "HSE06 single point, 4 runs (167 atoms): 463 to 1,348 s each on 16 vCPUs (AMD EPYC, Intel Xeon)."]}